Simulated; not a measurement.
{"molecule": "YCl3(CO)", "what": "The cross section and rate for the ionisation of carbonyltrichloroyttrium by electrons, with its polarisability, in the gas", "formula": "CCl3OY", "ligands": {"CO": "carbonyl"}, "about": "Each species is calculated as one molecule in vacuum, in its lowest form found. Molecules are chosen to fill series, and some have never been made.", "series": ["The ions of MCl3(CO), in the gas", "The ions of YCl3L (L neutral), in the gas"], "method": {"structure": "The lowest form found of the neutral, a singlet, from starts that the learned potential OrbMol-v2 proposed. It was relaxed in ωB97X-D3(BJ), in PySCF.", "cross_section": "The binary-encounter-Bethe (BEB) model of Kim and Rudd (Phys. Rev. A 50, 3954), a formula with no fitted constant, on the binding and kinetic energies of Hartree–Fock orbitals from PySCF 2.15.1. Those are in def2-TZVP. The level with the largest share (95%) of the orbital that ωB97X-D3(BJ)'s ion lacks is moved to ωB97M-V's vertical ionisation energy, as is any that lies above that, and the others keep Hartree–Fock's energies, which are often too deep. The rates depend strongly on those levels, so they're rougher than the peak. It's the total over all the ions that a collision gives, but leaves out excitation followed by autoionisation. Orbitals of like energies are listed together. Atoms beyond Ne have that basis uncontracted, and SBKJC core potentials, after Huo and Kim (Chem. Phys. Lett. 319, 576). Ionisation from those cores is left out.", "on_G₀W₀'s_levels": "The same sum, on ωB97X-D3(BJ)'s orbitals in that basis, with their binding energies from PySCF's G₀W₀ (density-fitted, by analytic continuation), and with no level moved. Each estimates a band of the photoelectron spectrum, without spin–orbit coupling, though beyond about 20 eV a real band often breaks up into satellites. Levels that DFT puts deeper than 40 eV only keep DFT's energies, and are marked so. A level's make-up is Löwdin's, in the free atoms' orbitals.", "dipole_and_polarisability": "ωB97M-V without its VV10 term, in PySCF, with all electrons in x2c-TZVPPall and diffuse functions. The polarisability is the electronic part alone, from the dipole in small static fields."}, "checks_against_measurements": ["On 1 measured peak cross section of a transition metal's compound, BEB on Hartree–Fock's levels is off by 0.30 Å² (2.0%), but that is too few to judge. BEB on G₀W₀'s levels is off by 9.7%.", "The rates, and the cross sections away from the peak, aren't checked.", "On 23 measured first photoelectron bands of transition metals' compounds (mostly closed shells), G₀W₀ is off by a mean of 0.25 eV (2.6%) and at most 0.7 eV, which passes the limit of 5% that was set beforehand. Their deeper levels aren't checked.", "On 16 measured polarisabilities (of hydrides, halides, three metallocenes and OsO4), ωB97M-V is off by a mean of 0.31 Å³ (3.6%), which passes the limit of 6% that was set beforehand, as do its trends. It had no case like this one, so this counts as unchecked."], "vertical_ionisation_energy_eV": {"ωB97M-V": 11.33, "PBE0-D3(BJ)": 10.73, "r²SCAN-D4": 10.43, "B2GP-PLYP-D3(BJ)": 11.09, "CCSD(T)": 11.4}, "Hartree–Fock_orbitals_[binding_eV,kinetic_eV,electrons]": [[12.2, 22.8, 2, "moved to the ionisation energy"], [12.5, 22.3, 10], [13.2, 24.2, 4], [13.7, 23.3, 2], [18.4, 42.6, 2], [19.4, 54.2, 4], [23.8, 72.5, 2], [28.4, 16.9, 4], [28.8, 14.7, 2], [37.3, 35.2, 6], [43.5, 79.2, 2], [62.4, 24.4, 2], [311.3, 436.2, 2], [564.4, 794.4, 2]], "BEB_cross_section_Å²": {"12 eV": 0.0775, "15 eV": 1.97, "20 eV": 5.6, "30 eV": 10.4, "50 eV": 14.4, "70 eV": 15.3, "100 eV": 14.9, "200 eV": 11.8, "500 eV": 6.91, "1000 eV": 4.19}, "its_peak": {"eV": 74, "Å²": 15.3}, "BEB_rate_coefficient_for_Maxwellian_electrons_m³_per_s": {"kT = 2 eV": {"value": 2.4e-16, "with_the_methods'_highest_and_lowest_ionisation_energies": [2.4e-16, 2.8e-16]}, "kT = 3 eV": {"value": 2.5e-15, "with_the_methods'_highest_and_lowest_ionisation_energies": [2.5e-15, 2.8e-15]}, "kT = 5 eV": {"value": 1.9e-14, "with_the_methods'_highest_and_lowest_ionisation_energies": [1.9e-14, 2e-14]}, "kT = 10 eV": {"value": 1e-13, "with_the_methods'_highest_and_lowest_ionisation_energies": [1e-13, 1.1e-13]}}, "on_G₀W₀'s_levels": {"G₀W₀_levels_[binding_eV,kinetic_eV,electrons,make-up]": [[11.6, 22.8, 4, "99% Cl 3p"], [11.8, 22.7, 8, "92% Cl 3p"], [12.3, 24.1, 4, "84% Cl 3p"], [12.8, 23.5, 2, "88% Cl 3p"], [16.8, 44.0, 2, "40% C 2s, 32% C 2p"], [18.8, 55.8, 4, "70% O 2p, 27% C 2p"], [21.5, 73.0, 2, "61% O 2p, 21% O 2s"], [23.8, 16.6, 4, "91% Cl 3s"], [24.1, 14.8, 2, "86% Cl 3s"], [33.8, 35.3, 6, "96% Y 4p"], [37.6, 80.5, 2, "57% O 2s"], [55.2, 24.5, 2, "98% Y 4s", "DFT's"], [284.9, 435.3, 2, "99% C 1s", "DFT's"], [527.8, 793.7, 2, "100% O 1s", "DFT's"]], "BEB_cross_section_Å²": {"12 eV": 0.187, "15 eV": 2.84, "20 eV": 6.86, "30 eV": 12.2, "50 eV": 16.5, "70 eV": 17.3, "100 eV": 16.7, "200 eV": 13.0, "500 eV": 7.57, "1000 eV": 4.57}, "its_peak": {"eV": 71, "Å²": 17.3}, "BEB_rate_coefficient_for_Maxwellian_electrons_m³_per_s": {"kT = 2 eV": 3.5e-16, "kT = 3 eV": 3.4e-15, "kT = 5 eV": 2.4e-14, "kT = 10 eV": 1.2e-13}, "agreement": "Its first level, at 11.45 eV, is 1% above ωB97M-V's vertical ionisation energy. Its peak is 13% above that on Hartree–Fock's levels, and its rate at kT = 3 eV is 35% above theirs."}, "in_ωB97M-V": {"dipole_moment_D": 1.84, "mean_polarisability_Å³": 13.7}, "atoms_in_ωB97X-D3(BJ)_Å": "Y 0.000 0.000 0.000; Cl -0.126 -2.403 0.425; Cl -0.626 0.887 -2.189; Cl 0.929 1.492 1.698; C -2.432 0.350 0.918; O -3.468 0.496 1.311", "run_times": ["ωB97X-D3(BJ) relaxations of a neutral species, with its vibrations, and its single points in four functionals and with spin–orbit coupling, and its ions at that structure, its Hartree–Fock orbitals and its dipole in small fields, in PySCF (6 atoms): 547 s on 8 vCPUs (AMD EPYC).", "ωB97X-D3(BJ) single points of a neutral and its cation, with the neutral's Hartree–Fock orbitals and G0W0 levels, in PySCF (6 atoms): 114 s on 4 vCPUs (Intel Xeon)."]}